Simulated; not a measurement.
{"formula": "Sc2Ti3Ga4", "space_group": "P2_1/c", "property": "plasma frequency and Fermi velocity", "method": {"name": "r²SCAN", "program": "The DFT code and BoltzTraP2 26.3.1", "known_error": "In our tests on 28 metals, its plasma frequencies missed the measured ones by 13% in the median and were mostly too high, most of all in the magnets Fe and FeSn, at 1.7 and 2.6 times the measured."}, "notes": ["BoltzTraP2 interpolated the bands from 490 irreducible k-points. The sums over the Fermi surface are at 300 K, without spin–orbit coupling. The plasma frequency is Drude's, unscreened. All electrons are taken to have one mean free path λ, which isn't calculated. Correlations that make electrons heavier are left out.", "These are the figures of the magnetic order that is given, and can change much with that order.", "The remaining notes are on the crystal's structure and ground state.", "r²SCAN can give a metal moments that are too large, or that the real one lacks, and can choose the wrong order."], "values": {"plasma_frequency_eV": 1.74, "rms_fermi_velocity_1e5_m_per_s": 1.73, "resistivity_times_mean_free_path_1e-16_ohm_m2": 30.1, "lowest_plasma_frequency_eV": 1.51, "highest_plasma_frequency_eV": 1.98, "resistivity_times_mean_free_path_along_best_axis_1e-16_ohm_m2": 24.1, "resistivity_times_mean_free_path_along_worst_axis_1e-16_ohm_m2": 37.7, "spin_polarisation_of_current_percent": 29}, "structure": {"cell": {"a": 7.068, "b": 7.055, "c": 6.826, "beta": 108.82}, "sites": [["Sc", "4e", 0.3099, 0.1703, 0.4343], ["Ti", "2a", 0, 0, 0], ["Ti", "4e", 0.2466, 0.6805, 0.2537], ["Ga", "4e", 0.0114, 0.1269, 0.6316], ["Ga", "4e", 0.4226, 0.535, 0.6418]], "relaxed_in": "r²SCAN", "starting_structure": "a calculated one from the Alexandria database"}, "ground_state": {"method": "r²SCAN", "program": "dft", "energy_above_hull_meV_per_atom": 8, "magnetic_order": "ferromagnetic"}, "notes_on_the_results": {"notes": ["The plasma frequency is 1.98 eV along b, 1.69 at 7° from c and 1.51 at 7° from the normal to the bc plane, with a root mean square of 1.74.", "The resistivity times λ is 24.1 × 10⁻¹⁶ Ω m² along b, 31.4 at 7° from c and 37.7 at 7° from the normal to the bc plane, with a harmonic mean of 30.1.", "The mean plasma frequency is 1.40 eV for the majority spin and 1.04 eV for the minority spin, which add in squares. In these sums the two spins have 0.47 and 0.22 states per eV and atom, with root-mean-square velocities of 1.69 and 1.82 × 10⁵ m/s. With one relaxation time, the current's spin polarisation is 29%, in favour of the majority spin."]}, "run_times": {"this_property": ["r²SCAN single point with band energies, 5 runs (18 atoms, 288 k-points, spin-polarised): from 60 s (bands at 75 k-points) to 2.0 min (bands at 490 k-points) on 16 vCPUs (AMD EPYC), summing to 7.6 min.", "BoltzTraP2, band interpolation and Boltzmann transport, 3 runs (18 atoms, 24 bands): from 5 s (75 irreducible k-points) to 7 s (490 irreducible k-points) on 4 vCPUs (AMD EPYC), summing to 18 s.", "Together these used 2.0 vCPU-hours."]}}